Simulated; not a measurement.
{"formula": "Ti2PdC", "space_group": "P6_3/mmc", "property": "relaxed structure and formation energy", "method": {"name": "r²SCAN", "program": "dft", "known_error": "On alloys and other crystals with few anions or none in our tests, it missed measured formation enthalpies by 0.05 eV per atom and volumes by 1.5% on average. Its competing phases and elements may have used any of our builds. Put on one zero, their energies agreed within 0.13 meV per atom in nine of ten, but about one magnetic run in fifty ended in another state."}, "notes": ["A learned potential took the relaxation's first steps, and DFT finished it. No distortion of lower symmetry was looked for, except any that an order of spins or orbitals brings, so the crystal may be unstable against one.", "The hull is built from a list of measured and predicted phases of these elements, in the same method. Most of those were relaxed by a learned potential and then loosely by DFT, which in a few left the potential's cell as it was.", "In our tests the cohesive energies of 22 transition metals missed by 0.4 eV per atom on average, and a compound carries its elements' errors in proportion.", "The states at the Fermi level are averaged over about 0.1 eV.", "Our list of phases has no other structure of this formula, so none was compared."], "structure": {"cell": {"a": 3.018, "c": 13.258}, "sites": [["Ti", "4f", "1/3", "2/3", 0.5901], ["Pd", "2c", "1/3", "2/3", 0.25], ["C", "2a", 0, 0, 0]], "relaxed_in": "r²SCAN", "before_relaxation": {"source": "a calculated one, made by putting other elements into a structure from the Materials Project or the Crystallography Open Database and relaxing it with the learned potential PET-OMat", "space_group": "P6_3/mmc", "cell": {"a": 3.025, "c": 13.396}, "sites": [["Ti", "4f", "1/3", "2/3", 0.589], ["Pd", "2c", "1/3", "2/3", 0.25], ["C", "2a", 0, 0, 0]]}}, "values": {"formation_energy_eV_per_atom": -0.763, "energy_above_hull_meV_per_atom": 46, "cohesive_energy_eV_per_atom": 6.03, "band_gap_eV": 0.0, "states_at_fermi_level_per_eV_per_atom": 0.84, "unenhanced_sommerfeld_coefficient_mJ_per_K2_per_mol_of_atoms": 1.99, "density_g_per_cm3": 6.8, "volume_Å3_per_atom": 13.07, "magnetic_order": "none", "dimensions_of_bonding": 3, "is_polar": false, "nearest_neighbours_Å": {"Ti–C": 2.11, "Ti–Pd": 2.74}, "neighbours": {"Ti": "3 C at 2.11 Å, 3 Pd at 2.74 Å and 9 Ti (3 at 2.96 and 6 at 3.02 Å)", "Pd": "6 Ti at 2.74 Å and 6 Pd at 3.02 Å [anticuboctahedron]", "C": "6 Ti at 2.11 Å [CTi₆ octahedron]"}, "lowest_mixture_of_other_formulas": [{"formula": "Ti3C2", "space_group": "Fddd", "share_of_atoms": 0.417, "formation_energy_eV_per_atom": -0.903, "structure_is_from": "Alexandria"}, {"formula": "Ti3Pd5", "space_group": "P4/mmm", "share_of_atoms": 0.4, "formation_energy_eV_per_atom": -0.63, "structure_is_from": "the Materials Project"}, {"formula": "Ti6C5", "space_group": "C2/m", "share_of_atoms": 0.183, "formation_energy_eV_per_atom": -0.984, "structure_is_from": "Alexandria"}], "energy_above_that_mixture_meV_per_atom": 46}, "notes_on_the_results": {"notes": ["Through its 3 C, Ti shares edges with 3 Ti, and corners with 9 Ti (Ti–C–Ti 91 to 180°). That count leaves out Pd.", "The formation energy is relative to ω-Ti (lower in r²SCAN than its usual form), fcc Pd (ferromagnetic in r²SCAN, unlike the real metal; the moments lower that metal by about 10 meV per Pd atom) and graphite.", "No lower state came from starting with parallel or opposed spins."]}, "run_times": {"relaxation_and_ground_state": ["The learned potential PET-MAD, first guess at the structure, which DFT may not use (8 atoms): 11 s on 4 vCPUs (Intel Xeon).", "r²SCAN single point, 9 runs (8 atoms): from 6 s to 27 s (both of those: 432 k-points, spin-polarised, light settings) on 4 vCPUs, summing to 1.8 min.", "r²SCAN single point, 2 runs (16 atoms, 216 k-points, spin-polarised, light settings): 8 to 10 s each on 16 vCPUs (AMD EPYC).", "r²SCAN relaxation (8 atoms, 432 k-points, 6 steps): 4 s on 16 vCPUs (AMD EPYC).", "r²SCAN relaxation (8 atoms, 1,024 k-points, 4 steps): 17 s on 4 vCPUs (AMD EPYC).", "r²SCAN single point with band energies (8 atoms, 507 k-points, bands at 174 k-points): 12 s on 4 vCPUs (Intel Xeon 6975P-C).", "Together these used 16 vCPU-minutes."]}}